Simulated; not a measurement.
{"property": "core-level binding energies and their shifts (XPS)", "surface": "bare NiSi(010), in the setting Pnma, whose b is the shortest axis", "species": "Si2H6 (disilane), adsorbed whole. 2 of its Si are each bonded to 2 Ni of the surface; 2 of its H are each bonded to 1 Ni of the surface.", "structure_from": "r²SCAN+rVV10 in our DFT code relaxed it, after a search with a learned potential. It's the lowest structure found in which the adsorbate stays whole, but the search also met a lower product of a reaction. In that functional it lies at -1.90 eV from the clean slab and the free adsorbate.", "series": ["Core levels after adsorption of Si2H6 on bare silicides and aluminides, changing the compound"], "slab": "The slab was cut from the bulk crystal, with 5 atomic layers. The lowest 2 are held at the bulk's places. Here its cell has 40 Ni, 42 Si and 6 H in all, on 1.13 nm², which makes 0.89 of the added species per nm². This five-layer slab takes a (1×2) distortion of up to 0.5 Å, which is calculated and not a measured one, and an adsorbate can change it. The clean face is metastable, as a rearranged form of a slab of 80 atoms lies about 0.1 eV lower in r²SCAN+rVV10.", "definition": "A binding energy is the energy that takes one electron out of that atom's core shell, with the other electrons relaxed and the nuclei held, as in the main line of an X-ray photoelectron spectrum (XPS). It counts from the Fermi level. For a shift from a gas, the clean face's work function is added. A shift is this line less the other, so that a positive one is a higher binding energy. Its initial-state part is the change in the depth of the shell's Kohn–Sham level without a hole, and its final-state part is the rest, which is negative where the hole is better screened. Satellites, multiplets and vibrations are left out.", "method": "Plane-wave PAW DFT in VASP 6.6.1, in r²SCAN, RPBE and PBEsol, all on that one structure, with a cutoff of 450 eV, real-space projectors, Gaussian smearing of 0.15 eV, a shifted 3×3 mesh, and the Coulomb kernel cut off across the vacuum. The PAW files are Ni, Si_GW and H. Each energy is the difference of two self-consistent total energies, with and without the hole (ΔSCF). The hole is spherical and has no spin, and the rest of the core is frozen. The runs have no spin. The electron goes to the Fermi level. Our own classical correction, for a charge and its mirror image with the calculated dipole, takes out the repulsion of the hole's periodic images. Charges are Bader's, from critic2, and count the hole's own. They're only a rough guide to a shift, since a hole makes its atom's basin swell, and the border between two atoms of one element moves easily. So a species' gain of Bader electrons overstates what the hole draws from the slab, most of all where its atom is bonded to the surface. A bond here is a distance within about 0.4 Å of the sum of two covalent radii.", "scale": "The calculation gives only differences, so each functional is made to match one measured line of each element, which no shift depends on: Si 2p3/2 at 107.1 eV in SiH4 gas (our estimate from the 107.3 eV that Ozaki et al., 2016 give for Si 2p, which we take for the doublet's centre); Ni 2p3/2 at 852.8 eV from the Fermi level in NiAl (as given by Hsu et al., 1988).", "known_errors": "Our lab check was on faces of metals, clean and with atoms or small molecules. r²SCAN missed 19 measured shifts of the substrate's own top atoms by 0.07 eV on average, or 20% of their mean size (RPBE by 0.06 eV and PBEsol by 0.06 eV), and by 0.1 at most, and had the right sign in 15 of the 15 of 0.2 eV or more. It missed 34 binding energies by 0.20 eV on average, or 0.05% (RPBE by 0.26 eV and PBEsol by 0.27 eV), and by 0.7 at most. In a change of those from one species or surface to another it missed by 0.29 eV, or 23% of the changes' mean size. That met our own marks. It had no case like this one, with such a species on this sort of substrate, so these values' errors may be larger. The scale of Ni is set in a metallic crystal, and carries over to other materials less well. On such scales r²SCAN's binding energies of gases were off from measurements by -0.1 to +0.1 eV for Sn, -1.2 to -0.3 eV for Ti, -1.1 to -0.3 eV for Cr, +0.3 to +0.4 eV for Fe and +0.2 to +0.9 eV for Co (at most 0.3%), and no other element was tested. A distance between such a line and another element's has that error too, and shifts between like compounds should be surer. On the molecules by which we chose the PAW files, r²SCAN's shifts differed on average from those of all-electron PySCF, whose whole core relaxes, by 0.18 eV for Si (7%; 6 molecules; 0.11 eV in the final-state part alone) and 0.08 eV for Ni (8%; 3 molecules; 0.23 eV in the final-state part alone). In tests on Al, Cu or Ru, a line moved by 0.02 eV on average and 0.07 at most with the holes twice as far apart, at the same coverage (6 holes, in PBEsol); by 0.01 eV on average and 0.02 at most with a finer k-mesh (6 holes, in PBEsol); by 0.04 eV on average and 0.14 at most with a cutoff of 600 eV and exact projectors (6 holes, in r²SCAN). At the top of a tall species the holes' distance moved one by 0.11 eV. No thicker slab of a metal was tested. No shift of a surface species from a free molecule was checked against measurements, and such a one also has the error of the face's vacuum level. The lines are for this coverage, and include the field of the species in the other cells. In three PBEsol tests outside metals, a quarter of the coverage moved a line by 0.14 to 0.37 eV, or 14 to 27% of the species' change to the vacuum level. A line also depends on its structure: bonds 0.02 Å shorter moved one molecule's Hf 4f by 0.22 eV.", "substrate": {"about": "Its own lines are of a hole in a supercell of 96 atoms of the bulk crystal, at the slab's calculated lattice. The scales' crystals have lattices of their own, so even a pure metal's line can differ a little from the one that sets its scale.", "binding_energy_eV": {"Ni 2p3/2": {"r²SCAN": 853.74, "RPBE": 853.68, "PBEsol": 853.66}, "Si 2p3/2": {"r²SCAN": 99.57, "RPBE": 99.68, "PBEsol": 99.77}}, "clean_face's_work_function_eV": {"r²SCAN": 4.72, "RPBE": 4.54, "PBEsol": 4.73}, "work_function_with_the_species_in_r²SCAN_eV": 4.62}, "lines": [{"line": "Si 2p3/2", "atom": "Si1", "which_is": "Si in Si2H6, bonded to 3 H, and to 2 Ni of the surface", "atoms_like_it_with_itself": 2, "bond_lengths_ang": {"H": [1.49, 1.49, 1.63], "surface Ni": [2.3, 2.34]}, "height_over_the_clean_face's_outermost_heavy_atom_ang": 2.1, "binding_energy_eV": {"r²SCAN": 99.86, "RPBE": 99.9, "PBEsol": 99.93}, "shifts": [{"from": "the substrate's own line", "eV": {"r²SCAN": 0.29, "RPBE": 0.23, "PBEsol": 0.17}, "initial-state_part_in_r²SCAN_eV": -0.36, "final-state_part_in_r²SCAN_eV": 0.65}, {"from": "free Si2H6's Si bonded to 3 H and Si", "eV": {"r²SCAN": -2.0, "RPBE": -2.13, "PBEsol": -1.96}, "initial-state_part_in_r²SCAN_eV": 0.87, "final-state_part_in_r²SCAN_eV": -2.87}], "in_r²SCAN": {"bader_charge_without_and_with_the_hole_e": [1.92, 0.87], "species'_gain_of_bader_electrons_with_the_hole": 1.03, "range_of_the_like_atoms'_initial-state_shifts_from_this_one_eV": [0.0, 0.06], "correction_for_the_hole's_images_already_included_eV": -0.01}}, {"line": "Ni 2p3/2", "atom": "Ni2", "which_is": "surface Ni bonded to H and 4 Si, and to Si of the species", "atoms_like_it_with_itself": 2, "bond_lengths_ang": {"H": [1.6], "Si": [2.26, 2.27, 2.32, 2.37], "species Si": [2.34]}, "height_over_the_clean_face's_outermost_heavy_atom_ang": 0.2, "binding_energy_eV": {"r²SCAN": 853.47, "RPBE": 853.42, "PBEsol": 853.42}, "shifts": [{"from": "the substrate's own line", "eV": {"r²SCAN": -0.27, "RPBE": -0.25, "PBEsol": -0.24}, "initial-state_part_in_r²SCAN_eV": -0.26, "final-state_part_in_r²SCAN_eV": -0.01}], "in_r²SCAN": {"bader_charge_without_and_with_the_hole_e": [-0.47, -0.07], "correction_for_the_hole's_images_already_included_eV": 0.0}}, {"line": "Ni 2p3/2", "atom": "Ni3", "which_is": "surface Ni bonded to 5 Si, and to 2 Si of the species", "atoms_like_it_with_itself": 1, "bond_lengths_ang": {"Si": [2.39, 2.47, 2.51, 2.56, 2.7], "species Si": [2.3, 2.33]}, "height_over_the_clean_face's_outermost_heavy_atom_ang": 0.3, "binding_energy_eV": {"r²SCAN": 853.49, "RPBE": 853.44, "PBEsol": 853.43}, "shifts": [{"from": "the substrate's own line", "eV": {"r²SCAN": -0.25, "RPBE": -0.24, "PBEsol": -0.24}, "initial-state_part_in_r²SCAN_eV": -0.07, "final-state_part_in_r²SCAN_eV": -0.18}], "in_r²SCAN": {"bader_charge_without_and_with_the_hole_e": [-0.39, 0.01], "correction_for_the_hole's_images_already_included_eV": 0.0}}], "agreement_of_the_functionals": {"shifts_whose_sign_they_agree_on": 4, "shifts_whose_sign_they_disagree_on": 0, "their_mean_span": "0.08 eV, or 12% of the shifts' mean size"}, "clean_face's_top_atoms'_binding_energies_in_r²SCAN_eV": ["Si bonded to 4 Ni and Si, 0.0 Å deep: 98.99", "Ni bonded to 4 Si, 0.0 Å deep: 852.90", "Si bonded to 5 Ni, 0.0 Å deep: 99.49", "Ni bonded to 5 Si, 0.1 Å deep: 852.82", "Ni bonded to 6 Si, 1.4 Å deep: 853.49", "Si bonded to 6 Ni and Si, 1.7 Å deep: 99.35", "Ni bonded to 6 Si, 2.0 Å deep: 853.55"], "structure": {"about": "In Å, with z along the outward normal. The atoms with lines are numbered, and the rest of the species and the slab's nearest atoms follow.", "cell_ang": [[10.179, 0.0, 0.0], [0.0, 11.095, 0.0], [0.0, 0.0, 20.0]], "atoms": ["Si1 0.00 0.00 0.00", "Ni2 1.36 -0.13 -1.90", "Ni3 -1.16 -0.86 -1.79", "H 1.58 0.24 -0.35", "H -0.37 1.39 0.40", "H 0.23 -0.81 1.22", "Si -2.55 -0.89 0.07", "H -4.01 -0.15 -0.23", "H -2.23 0.04 1.20", "H -2.89 -2.18 0.72", "Ni -3.69 -0.25 -1.80", "Si 2.28 -1.04 -3.75", "Si 3.06 1.34 -2.23", "Si -0.11 0.74 -3.48", "Si 0.66 -2.39 -2.11", "Si -2.16 1.34 -2.28", "Si -2.76 -1.01 -3.71", "Ni -1.04 -2.45 -3.89", "Ni 3.94 -0.78 -2.24", "Si -1.84 -3.47 -2.03", "Ni 1.45 2.43 -3.48", "Si 5.61 -2.43 -2.15", "Ni 1.38 0.38 -5.34", "Si 5.10 0.76 -3.48", "Ni -1.17 -0.29 -5.32"]}, "run_times": ["the ground state of a slab in VASP, in PBEsol and then RPBE and then r²SCAN (88 atoms): 1,422 s on 16 vCPUs (AMD EPYC).", "a core hole of a slab in VASP, in PBEsol and then RPBE and then r²SCAN, 3 runs (88 atoms): 1,327 to 2,139 s each on 16 vCPUs (AMD EPYC, Intel Xeon)."]}